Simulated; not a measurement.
{"formula": "AlSiTe3", "space_group": "P-31m", "property": "phonon spectrum", "method": {"name": "harmonic phonons by finite displacements in r²SCAN+rVV10", "program": "The DFT code for the forces and phonopy 4.13 for the interpolation, with our own scripts for the force constants and sums", "known_error": "In our tests of r²SCAN on insulators without moments, the highest optical frequency at Γ, without any longitudinal shift, was typically 1.3% from the measured one (91 crystals) and the entropy at 298 K 1.2% (62), with nine in ten within about 6 and 4%, but one soft polar mode was 30% too low."}, "notes": ["The force constants are from frozen waves at 4 distinct wavevectors, on a superlattice that is at least 13 Å across.", "The LO–TO splitting is from Born charges and ε∞ found by perturbation theory with r²SCAN.", "The sums over the modes are given whether or not the crystal survives to each temperature, and leave out anharmonicity and thermal expansion.", "An instability between the calculated wavevectors could be missed, as could a weak one to a uniform strain.", "The Debye temperature is that of a Debye spectrum with the same mean frequency, and can lie far from the usual one, which rests on the sound waves.", "The dispersion's lines are in the reciprocal axes of the conventional cell, and run from Γ up to the wave that doubles the primitive cell. A point with * is interpolated, which is least sure for the lowest branches, and can make a real mode imaginary. At ζ = 0 the longitudinal modes have their shift for that direction.", "The values leave out spin–orbit coupling.", "The remaining notes are on the crystal's structure and ground state.", "The gap in r²SCAN+rVV10 is typically 20 to 30% too narrow, by our tests.", "With spin–orbit coupling a gap in r²SCAN+rVV10 is usually too narrow, so it needn't be nearer the real one than the gap without."], "values": {"has_imaginary_modes": false, "highest_frequency_cm-1": 510, "optical_frequencies_at_gamma_cm-1": [69, 69, 69, 85, 85, 88, 97, 97, 107, 109, 109, 117, 119, 119, 153, 202, 203, 203, 206, 221, 221, 310, 366, 366, 368, 368, 508], "frequencies_at_zone_boundary_cm-1": {"A": [18, 18, 36, 66, 66, 72, 85, 85, 94, 94, 94, 105, 109, 109, 115, 118, 118, 150, 203, 207, 207, 209, 226, 226, 320, 366, 366, 368, 368, 507], "M": [45, 48, 67, 68, 72, 80, 83, 87, 87, 94, 97, 97, 105, 106, 108, 109, 117, 152, 192, 204, 209, 232, 232, 250, 254, 369, 374, 379, 385, 509], "L": [48, 50, 70, 71, 71, 76, 79, 83, 90, 93, 94, 100, 103, 107, 108, 112, 118, 153, 193, 204, 204, 231, 234, 239, 258, 371, 373, 377, 384, 510]}, "dispersion_cm-1": {"(ζ, 0, 0)": {"ζ = 0": [0, 0, 0, 69, 69, 69, 85, 85, 88, 97, 97, 107, 109, 109, 117, 119, 119, 153, 202, 203, 206, 221, 221, 241, 310, 366, 368, 368, 374, 508], "ζ = 1/4*": [18, 39, 56, 65, 76, 78, 84, 87, 91, 91, 98, 98, 101, 106, 108, 115, 120, 152, 195, 203, 214, 214, 240, 247, 280, 368, 371, 376, 378, 509], "ζ = 1/2": [45, 48, 67, 68, 72, 80, 83, 87, 87, 94, 97, 97, 105, 106, 108, 109, 117, 152, 192, 204, 209, 232, 232, 250, 254, 369, 374, 379, 385, 509]}, "(ζ, ζ, 0)": {"ζ = 0": [0, 0, 0, 69, 69, 69, 85, 85, 88, 97, 97, 107, 109, 109, 117, 119, 119, 153, 202, 203, 206, 221, 221, 241, 310, 366, 368, 368, 374, 508], "ζ = 1/3*": [52, 52, 66, 66, 66, 70, 79, 79, 92, 98, 98, 101, 110, 110, 113, 114, 114, 150, 189, 209, 209, 214, 235, 235, 274, 371, 371, 384, 384, 509], "ζ = 1/2": [45, 48, 67, 68, 72, 80, 83, 87, 87, 94, 97, 97, 105, 106, 108, 109, 117, 152, 192, 204, 209, 232, 232, 250, 254, 369, 374, 379, 385, 509]}, "(0, 0, ζ)": {"ζ = 0": [0, 0, 0, 69, 69, 69, 85, 85, 88, 97, 97, 107, 109, 109, 117, 119, 119, 153, 202, 203, 203, 207, 221, 221, 319, 366, 366, 368, 368, 508], "ζ = 1/4*": [13, 13, 25, 68, 68, 71, 85, 85, 91, 96, 96, 106, 109, 109, 116, 118, 118, 151, 203, 205, 205, 208, 224, 224, 319, 366, 366, 368, 368, 508], "ζ = 1/2": [18, 18, 36, 66, 66, 72, 85, 85, 94, 94, 94, 105, 109, 109, 115, 118, 118, 150, 203, 207, 207, 209, 226, 226, 320, 366, 366, 368, 368, 507]}}, "density_of_states": {"bin_width_cm-1": 40, "percent_of_modes": [3, 18, 35, 4, 3, 14, 5, 1, 0, 13, 0, 0, 3]}, "mean_frequency_cm-1": 173, "mean_frequency_by_element_cm-1": {"Al": 215, "Si": 340, "Te": 103}, "debye_temperature_of_the_mean_frequency_K": 332, "widest_gap_cm-1": 122, "branch_groups": [{"branches": 17, "range_cm-1": [0, 120], "kinetic_energy_percent": {"Te": 92}}, {"branches": 1, "range_cm-1": [149, 153], "kinetic_energy_percent": {"Te": 99}}, {"branches": 7, "range_cm-1": [188, 320], "kinetic_energy_percent": {"Al": 76, "Te": 13, "Si": 10}}, {"branches": 4, "range_cm-1": [366, 385], "kinetic_energy_percent": {"Si": 86, "Te": 10}}, {"branches": 1, "range_cm-1": [507, 510], "kinetic_energy_percent": {"Si": 99}}], "zero_point_energy_meV_per_atom": 32.2, "vibrational_free_energy_meV_per_atom": {"50 K": 31, "100 K": 26, "200 K": 4, "298 K": -29, "600 K": -171, "1000 K": -419}, "vibrational_entropy_J_per_K_mol_atoms": {"50 K": 5.5, "100 K": 14.3, "200 K": 27.4, "298 K": 36.3, "600 K": 53.0, "1000 K": 65.6}, "isochoric_heat_capacity_J_per_K_mol_atoms": {"50 K": 9.3, "100 K": 16.0, "200 K": 21.3, "298 K": 23.1, "600 K": 24.4, "1000 K": 24.8}, "isochoric_specific_heat_at_298_K_J_per_g_K": 0.263, "mean_on_site_force_constant_N_per_m": {"Al": 79, "Si": 217, "Te": 106}, "rms_displacement_along_one_axis_at_298_K_Å": {"Al": 0.121, "Si": 0.108, "Te": 0.11}, "rms_displacement_along_one_axis_at_0_K_Å": {"Al": 0.059, "Si": 0.051, "Te": 0.04}, "rms_displacement_by_axis_at_298_K_Å": {"Al": {"c": 0.146, "perpendicular to c": 0.106}, "Si": {"c": 0.133, "perpendicular to c": 0.092}, "Te": {"c": 0.129, "perpendicular to c": 0.099}}}, "structure": {"cell": {"a": 6.863, "c": 7.15}, "sites": [["Al", "2c", "1/3", "2/3", 0], ["Si", "2e", 0, 0, 0.1595], ["Te", "6k", 0.3541, 0, 0.2475]], "relaxed_in": "r²SCAN+rVV10", "starting_structure": "a calculated one from the Materials Project"}, "ground_state": {"method": "r²SCAN+rVV10", "program": "dft", "energy_above_hull_meV_per_atom": 0, "magnetic_order": "none"}, "notes_on_the_results": {"notes": ["The optical frequencies at Γ are without the shift of the longitudinal modes, which takes none above the highest.", "The zone's boundary is listed only where a wave doubles the cell. The softest mode there has 87% of its kinetic energy on Te, and moves the atoms mostly perpendicular to c."]}, "run_times": {"this_property": ["r²SCAN+rVV10 single point (10 atoms, 96 k-points): 13 s on 4 vCPUs (AMD EPYC).", "r²SCAN+rVV10 single point, 30 runs: from 9 s (10 atoms, 96 k-points) to 30 s (20 atoms, 48 k-points) on 16 vCPUs (AMD EPYC), summing to 9.0 min.", "r²SCAN DFPT permittivity and Born charges with their ground state (10 atoms, 4×4×4 k-mesh, 6×6×6 k-mesh for the density and further k-points of its own for the field's response): 54 s on 16 vCPUs (AMD EPYC).", "phonopy, phonon spectrum and thermal properties from given force constants (10 atoms): 3 s on 4 vCPUs (AMD EPYC).", "phonopy, phonon density of states from given force constants (10 atoms): 2 s on 4 vCPUs (AMD EPYC).", "phonopy, phonon dispersion from given force constants (10 atoms): 2 s on 4 vCPUs (AMD EPYC).", "Together these used 2.7 vCPU-hours."]}}